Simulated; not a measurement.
{"formula": "HgPuV2O8", "space_group": "C2/m", "property": "orbital make-up of the electronic states", "method": {"name": "r²SCAN+U (U = 1 eV on Pu and 1 eV on V), with Löwdin's projections of the states", "program": "dft", "known_error": "We haven't tested it with a U on an f shell, and without a U another choice of orbitals often changes a share by 10 to 60% of itself, and typically moves a centre by 0.1 eV, or by 0.3 for an early metal's d and 0.7 for a metal's p."}, "notes": ["The DFT code projects the states on free atoms' orbitals, made orthogonal by Löwdin's method, and our own script averages over energy, so counts and shares are approximate.", "A shell's centre is the mean energy of the middle 80% of its filled states, over all its element's atoms, and its marks are the means around their 10% and 90% points. Its count includes its share of the bonds, so a formally empty shell has one too.", "What a shell has below the lowest energy that is counted, as in the 2s bands of N, O and F, is left out, so its count can be short.", "Energies are from the valence-band top, and states are counted down to −12 eV, or −17 for Hg 5d. A shell may have gaps between its marks, so its centre is a mean and needn't be a level. Weight in a distant band can pull a mark far out, and the centre too.", "The U lowers the filled states of the shell that it acts on and raises the empty ones, so these figures depend on its size.", "In reality the 5f states of Pu are much changed by spin–orbit coupling and by correlation, which are left out, so their figures are only a rough guide.", "The shares of the highest filled and the lowest empty state are means over any states that are degenerate with them. Those within 0.3 eV can differ, since a flatter band nearby can outweigh that state.", "The rest of the states lies in shells that aren't named, such as most elements' outer s, or in no orbital, as between the atoms. Most metals' empty p shells aren't projected on, so their neighbours' counts and shares take in part of that weight.", "The d shell of Pu is wide enough to take in part of the neighbours' states, so its weight in the filled states can be too high.", "These states are calculated without spin–orbit coupling, which would split Hg 5d.", "The remaining notes are on the crystal's structure and ground state.", "r²SCAN+U can choose the wrong magnetic order, or give one to a crystal that really has none."], "caution": "The crystal's structure or ground state is in some doubt; see the notes after the results.", "values": {"filled_shells": {"Hg 5d": {"electrons_per_atom": 9.7, "centre_eV": -5.35, "lower_mark_eV": -6.4, "upper_mark_eV": -2.9}, "Pu 6d": {"electrons_per_atom": 1.3, "centre_eV": -3.57, "lower_mark_eV": -4.5, "upper_mark_eV": -1.7}, "Pu 5f": {"electrons_per_atom": 4.7, "centre_eV": -1.36, "lower_mark_eV": -3.3, "upper_mark_eV": -0.2}, "V 3d": {"electrons_per_atom": 2.9, "centre_eV": -3.59, "lower_mark_eV": -4.6, "upper_mark_eV": -2.2}, "O 2p": {"electrons_per_atom": 4.8, "centre_eV": -2.63, "lower_mark_eV": -4.5, "upper_mark_eV": -1.0}}, "shares_within_0.3_eV_of_the_valence_band_top_percent": {"Pu 5f": 58, "O 2p": 36, "V 3d": 2, "Hg 5d": 1, "the rest": 3}, "shares_within_0.3_eV_of_the_conduction_band_bottom_percent": {"Pu 5f": 82, "V 3d": 8, "O 2p": 7, "the rest": 3}, "shares_of_the_highest_filled_state_percent": {"Pu 5f": 50, "O 2p": 44, "Hg 5d": 3, "V 3d": 1, "the rest": 2}, "shares_of_the_lowest_empty_state_percent": {"Pu 5f": 82, "V 3d": 9, "O 2p": 6, "Pu 6d": 1, "the rest": 3}, "other_spins_edge_below_the_valence_band_top_eV": 0.63, "other_spins_edge_above_the_conduction_band_bottom_eV": 0.78, "top_and_bottom_have_opposite_spins": false}, "structure": {"cell": {"a": 9.04, "b": 5.863, "c": 7.729, "beta": 97.35}, "sites": [["Hg", "2a", 0, 0, 0], ["Pu", "2c", 0, 0, 0.5], ["V", "4i", 0.3354, 0, 0.2743], ["O", "4i", 0.2204, 0, 0.0814], ["O", "4i", 0.2365, 0, 0.4447], ["O", "8j", 0.0545, 0.258, 0.71]], "relaxed_in": "r²SCAN+U (U = 1 eV on Pu and 1 eV on V)", "starting_structure": "a calculated one from the Alexandria database"}, "ground_state": {"method": "r²SCAN+U", "program": "dft", "energy_above_hull_meV_per_atom": 28, "magnetic_order": "ferromagnetic", "kind_of_order_is_decided_in_this_method": false}, "notes_on_the_results": {"notes": ["The remaining notes are on the crystal's structure and ground state.", "The ground state's moments on plutonium are the spins alone, without the orbital moments that spin–orbit coupling brings. The real moments on plutonium, and their order, may be quite different, or they may vanish.", "The magnetic order is undecided, since the lowest states are too close to rank with confidence.", "The gap depends on the order: in r²SCAN+U and on the same k-points, another state, with opposed spins and no net moment, has a gap that is 0.06 eV wider.", "The electrons with a U may settle in several states, and this is the lowest that a search found in this cell."]}, "run_times": {"this_property": ["r²SCAN+U single point with density of states (12 atoms, 100 k-points, 1,152-point k-mesh for the density of states, spin-polarised): 93 s on 16 vCPUs (Intel Xeon)."]}}